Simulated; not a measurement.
{"formula": "K2MgBr3F", "space_group": "Immm", "property": "effective masses", "method": {"name": "r²SCAN+rVV10 without spin–orbit coupling or phonons, as the bare bands' conductivity masses, averaged over each edge's carriers at 300 K", "program": "The DFT code and BoltzTraP2 26.3.1", "known_error": "In our tests against HSE06 with spin–orbit coupling, r²SCAN's mean masses were 8% off for the electrons of 12 semiconductors and 13% off for the holes of nine, which were mostly too light."}, "notes": ["A carrier's mass is the harmonic mean over directions.", "The distance to the next band is the least at one k-point, among the states within 0.1 eV of the edge.", "The remaining notes are on the crystal's structure and ground state.", "The gap of a halide in r²SCAN+rVV10 is typically 25 to 35% too narrow, by our tests."], "structure": {"cell": {"a": 3.942, "b": 5.336, "c": 17.113}, "sites": [["K", "4i", 0, 0, 0.3496], ["Mg", "2a", 0, 0, 0], ["Br", "2d", 0.5, 0, 0.5], ["Br", "4i", 0, 0, 0.1604], ["F", "2b", 0, 0.5, 0.5]], "relaxed_in": "r²SCAN+rVV10", "starting_structure": "a calculated one from the Alexandria database"}, "values": {"electron_mass_mₑ": 0.36, "electron_masses_by_direction_mₑ": {"along b": 0.32, "along c": 0.33, "along a": 0.47}, "electron_density_of_states_mass_mₑ": 0.36, "effective_density_of_conduction_states_at_300_K_per_cm3": 5.5e+18, "conduction_bottom_at": "Γ", "distance_to_the_next_conduction_band_eV": 1.11, "hole_mass_mₑ": 1.4, "hole_masses_by_direction_mₑ": {"along a": 0.53, "along b": 4.9, "along c": 9.2}, "hole_density_of_states_mass_mₑ": 2.3, "effective_density_of_valence_states_at_300_K_per_cm3": 8.8e+19, "valence_top_at": "Γ", "distance_to_the_next_valence_band_eV": 0.05}, "ground_state": {"method": "r²SCAN+rVV10", "program": "dft", "energy_above_hull_meV_per_atom": 59, "magnetic_order": "none"}, "run_times": {"this_property": ["r²SCAN+rVV10 single point with band energies, 2 runs (7 atoms, 64 k-points): 10 s (bands at 65 k-points) and 11 s (bands at 37 k-points) on 4 vCPUs (Intel Xeon).", "r²SCAN+rVV10 single point with band energies, 4 runs (7 atoms, 64 k-points): from 7 s (bands at 182 k-points) to 16 s (bands at 320 k-points) on 16 vCPUs (Intel Xeon), summing to 44 s.", "BoltzTraP2, band interpolation and Boltzmann transport (7 atoms, 3 bands, 401 irreducible k-points): 22 s on 4 vCPUs (AMD EPYC).", "Together these used 15 vCPU-minutes."]}}